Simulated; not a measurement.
{"formula": "Cu7Ag", "space_group": "Cmmm", "property": "surface energy and work function", "of": {"face": "(0 1 0)", "termination": "half a plane of CuAg, with 2 Cu at 1.35 Å beneath it as cut"}, "method": {"name": "r²SCAN on a slab", "program": "dft", "known_error": "In our r²SCAN tests, work functions were 0.2 eV too low on average and up to 0.7 (37 faces of 16 crystals), and five elements' mean surface energies within 21% of measurement; compounds' are untested."}, "notes": ["The surface stress is rough: in our test on one face of a metal, it went from 0.8 to 1.9 N/m with the mesh and the thickness.", "The cut leaves half of one plane on each side, and a face that ends in a whole plane can have very different values.", "The cut breaks 37.2 Cu–Cu (2.54 to 2.69 Å) and 26.5 Cu–Ag (2.63 to 2.64 Å) bonds per nm², for the two new faces together.", "The slab is bare and stoichiometric. A learned potential (PET-OMat) chose its cut and starting positions, from which r²SCAN relaxed it. A reconstruction may have been missed, and no other thickness was tried."], "values": {"surface_energy_J_per_m2": 1.59, "work_function_eV": 4.35, "tensile_surface_stress_averaged_over_directions_N_per_m": 2.0, "outer_atoms_move_out_from_slab_middle_A": {"Ag": 0.03, "Cu": -0.25}}, "structure": {"cell": {"a": 5.189, "b": 10.359, "c": 3.631}, "sites": [["Cu", "2a", 0, 0, 0], ["Cu", "4i", 0, 0.2456, 0], ["Cu", "8q", 0.2419, 0.1298, 0.5], ["Ag", "2b", 0.5, 0, 0]], "relaxed_in": "r²SCAN", "starting_structure": "a calculated one from the Open Quantum Materials Database", "slab": {"atoms": 48, "thickness_A": 15.5, "surface_cell": {"a": 5.19, "b": 7.26, "gamma": 90.0}}}, "ground_state": {"method": "r²SCAN", "program": "dft", "energy_above_hull_meV_per_atom": 57, "magnetic_order": "none"}, "notes_on_the_results": {"notes": ["Another cut of this face gives 1.55 J/m², as the mean of its two sides.", "The remaining notes are on the crystal's structure and ground state.", "Another structure of this formula, one from OQMD in space group Pmmm, lies 6 meV per atom below the crystal."]}, "run_times": {"this_property": ["The learned potential PET-OMat, first guess at the structure, which DFT may not use (8 atoms): 11 s on 4 vCPUs (Intel Xeon).", "The learned potential PET-OMat, screening and relaxations of candidate slabs, 3 runs (at most 112 atoms): from 45 s (1 face) to 2.8 min (13 faces) on 16 vCPUs (AMD EPYC), summing to 4.4 min.", "r²SCAN relaxation in a fixed cell, 5 runs (cell with vacuum): from 31 s (24 atoms, 70 k-points, 3 steps) to 88 s (48 atoms, 40 k-points, 4 steps) on 16 vCPUs (AMD EPYC), summing to 4.0 min.", "r²SCAN single point, 10 runs: from 20 s (8 atoms, 1,984 k-points) to 77 s (48 atoms, 75 k-points, cell with vacuum) on 16 vCPUs (AMD EPYC), summing to 7.5 min.", "Together these used 4.3 vCPU-hours.", "These runs were for 5 cuts of its faces together."]}}